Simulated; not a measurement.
{"formula": "Fe2(SeO4)3", "space_group": "P2_1/c", "property": "band gap and magnetic moments under pressure", "method": {"name": "r²SCAN+U (U = 2.5 eV on Fe), from cells of slightly less and more volume with the shape and atoms relaxed, at 0 K", "program": "dft", "known_error": "In our tests of r²SCAN on nine mostly stiff crystals without moments, the gap's dE/d ln V was on average 1.0 eV from the measured one and its dE/dP 7 meV per GPa, though a soft crystal's error per GPa can be many times that, and those tests say nothing of a magnet's slopes."}, "notes": ["The remaining notes are on the crystal's structure and ground state.", "In our tests on oxides, the gap in r²SCAN with a U missed measured ones by 0.5 eV on average, and was about as often too wide as too narrow.", "r²SCAN+U can choose the wrong magnetic order, or give one to a crystal that really has none."], "caution": "Some of these results are doubtful; see the notes after them.", "values": {"gap_slope_with_pressure_meV_per_GPa": 11.8, "gap_slope_with_log_volume_eV": -0.58, "least_direct_gap_slope_with_log_volume_eV": null, "log_moment_slope_with_log_volume": -0.02, "hydrostatic_bulk_modulus_GPa": 49.2}, "structure": {"cell": {"a": 8.577, "b": 8.939, "c": 14.604, "beta": 124.66}, "sites": [["Fe", "4e", 0.1308, 0.0322, 0.3828], ["Fe", "4e", 0.3675, 0.0322, 0.1155], ["Se", "4e", 0.0323, 0.6186, 0.6434], ["Se", "4e", 0.2554, 0.1242, 0.6522], ["Se", "4e", 0.4561, 0.7471, 0.9933], ["O", "4e", 0.0367, 0.7143, 0.1907], ["O", "4e", 0.1143, 0.0795, 0.6897], ["O", "4e", 0.1178, 0.0034, 0.2443], ["O", "4e", 0.1467, 0.0962, 0.5183], ["O", "4e", 0.1644, 0.6113, 0.5946], ["O", "4e", 0.1901, 0.0762, 0.9536], ["O", "4e", 0.2499, 0.6701, 0.9459], ["O", "4e", 0.2969, 0.1957, 0.1769], ["O", "4e", 0.3771, 0.1227, 0.4352], ["O", "4e", 0.45, 0.023, 0.7211], ["O", "4e", 0.4574, 0.6878, 0.3882], ["O", "4e", 0.4947, 0.6217, 0.5827]], "relaxed_in": "r²SCAN+U (U = 2.5 eV on Fe)", "starting_structure": "a calculated one from the Materials Project"}, "ground_state": {"method": "r²SCAN+U", "program": "dft", "energy_above_hull_meV_per_atom": 0, "band_gap_eV": 2.72, "magnetic_order": "ferrimagnetic"}, "notes_on_the_results": {"notes": ["With 2% less and more volume (steps of 0.02 in ln V), and the shape and atoms relaxed, in the same magnetic order, the pressure changes by +1.03 and −0.94 GPa, which is a bulk modulus of 49.2 GPa. Each 1% of volume changes a by 0.38%, b by 0.12% and c by 0.55%, and the angles too.", "The r²SCAN+U gap changes by +10 meV when squeezed and by −14 meV when stretched, so dE/d ln V is −0.58 eV and dE/dP is 11.8 meV per GPa.", "The least direct gap changes by −4 meV when squeezed and by −8 meV when stretched. Those make no single slope. The squeezed side alone gives a dE/d ln V of 0.21 eV and the stretched side −0.41, and neither counts as a result.", "The integral of the spin density's size, which is 0.57 μB per atom, changes by +0.03% when squeezed and by −0.04% when stretched, so d ln m/d ln V is −0.02.", "A slope of under 1 eV in the volume is within the method's error, so even its sign is unsure.", "The remaining notes are on the crystal's structure and ground state.", "Its opposed Fe moments are equal, as in an antiferromagnet, and it counts as ferrimagnetic only because no symmetry relates their sites."]}, "run_times": {"this_property": ["r²SCAN+U relaxation in a fixed cell, 7 runs (68 atoms, 48 k-points, spin-polarised): from 1.9 min (3 steps) to 5.2 min (5 steps) on 16 vCPUs (Intel Xeon), summing to 25 min.", "r²SCAN+U single point with band energies, 3 runs (68 atoms, 48 k-points, bands at 38 k-points, spin-polarised): 91 s to 3.4 min each on 16 vCPUs (Intel Xeon), summing to 7.4 min.", "Together these used 8.7 vCPU-hours."]}}